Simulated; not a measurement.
{"material": "P-3m1 SiTe₂(01-11) on I4/mmm Hf₃Te₂(001)", "family": "joints between two conductors", "design": {"substrate": "Hf3Te2", "film": "SiTe2", "fit": 1}, "method": "One abrupt interface between two stoichiometric slabs in vacuum, at 0 K, with the film strained to the substrate. Indices are on the axes of each space group's standard setting. Each crystal was relaxed beforehand in r²SCAN+rVV10 in VASP. The learned potential PET-MAD ranked its faces and endings, and with D3 chose the arrangement, and but for magnetic metals and some other magnets set the film's thinning and inner displacements and each slab's far face, which DFT holds as they are. r²SCAN+rVV10 in our DFT code (PAW, 480 eV, dipole correction) relaxed up to 6 Å on each side of the interface, and the same atoms of each slab alone, for up to three pairs of endings. The values are those of the pair with the highest work of separation less the cost of its two cuts, which is the potential's less what the bare slabs gain in DFT.", "check_against_measurements": {"summary": "The works were compared with published values for 30 pairs. The 6 pairs of solid elements, whose values rest on estimated surface energies, were 0.27 J/m² off (root mean square), but the 24 of a metal on a carbide, nitride or boride, mostly measured as liquid drops and then raised by 28% (the median by which the solid metals' calculated surface energies exceed their liquids' measured surface tensions), were 1.3 J/m² too high on average, and their differences hardly beat predicting none (1.15 against 1.26 J/m²). The work functions of 41 faces, nearly all of elements, were 0.31 eV off, and 0.11 eV too low on average. Works between other compounds, and the distance, are unchecked. About a fifth of the library was added after this comparison: most of its magnets, ordered alloys and semimetals, every crystal of over 24 atoms, and those with Pr, Nd or a noble gas.", "properties": {"work of separation": {"bar": "missed, with an error in a change of 1.18 J/m², against a bar of 0.45 and 1.44 for predicting no change", "least_change_taken_as_resolved": "1.45 J/m²"}, "contact potential": {"bar": "missed, with an error in a change of 0.41 eV, against a bar of 0.30 and 0.82 for predicting no change", "least_change_taken_as_resolved": "0.45 eV"}}}, "warnings": ["Nothing tests how far the two crystals would react in time, or whether this interface could be grown. Other faces, endings or oxygen contents can give very different values."], "substrate": {"formula": "Hf3Te2", "space_group": "I4/mmm", "lattice_lengths_A": [3.68, 3.68, 18.276], "face": "(001)", "cells_in_the_ending": 1, "outer_planes_before_relaxing": "Te, Hf at 1.3 Å", "on_the_relaxed_bare_face": "each element's outermost atom lies at a depth of 0.0 Å for Te and 1.3 Å for Hf", "bare_work_function_eV": 4.07}, "film": {"formula": "SiTe2", "space_group": "P-3m1", "lattice_lengths_A": [3.786, 3.786, 6.783], "face": "(01-11)", "cells_in_the_ending": 1, "outer_planes_before_relaxing": "SiTe, Te at 0.6 Å, SiTe at 3.1 Å", "on_the_relaxed_bare_face": "each element's outermost atom lies at a depth of 0.0 Å for Te and 1.1 Å for Si", "note": "The lattice lengths are the unstrained crystal's, and the bare levels the strained film's.", "bare_work_function_eV": 4.79}, "fit": "2 cells of SiTe₂(01-11) on 4 of Hf₃Te₂(001), with [2-1-10] along [010], in 54.2 Å² and 64 atoms; the film is strained by −2.3% and −2.8% in the plane and +2.2% along its normal", "values": {"work_of_separation_J_per_m2": 0.36, "shortest_distance_across_A": 3.83, "contact_potential_eV": 0.72}, "standard_errors": {}, "definitions": {"work_of_separation_J_per_m2": "The energy to part the interface into two relaxed slabs, with the film still strained.", "shortest_distance_across_A": "The shortest distance between an atom of the substrate and one of the film.", "contact_potential_eV": "The film's work function less the substrate's, on the bare faces that join."}, "search": ["the learned potential PET-MAD, with D3's dispersion, relaxed 32 placings, and has a work of separation of 0.34 J/m² for this one", "Hf₃Te₂ ends, before relaxing and in one cell of its face, in Te, Hf at 1.3 Å", "SiTe₂ ends, before relaxing and in one cell of its face, in SiTe, Te at 0.6 Å, SiTe at 3.1 Å"], "other_endings": [], "bonding": "shortest distance across 3.83 Å (Te–Te, the film's atom first); contacts within 1.17 times their covalent radii and 0.7 Å of both atoms' shortest: none", "structure": {"cell_A": [[3.68, 0.0, 0.0], [0.0, 14.72, 0.0], [0.0, 0.0, 43.2]], "symbols": "Te Hf Hf Hf Te Te Hf Hf Hf Te Te Hf Hf Hf Te Te Hf Hf Hf Te Te Hf Hf Hf Te Te Hf Hf Hf Te Te Hf Hf Hf Te Te Hf Hf Hf Te Te Si Te Te Si Te Te Si Te Te Si Te Te Si Te Te Si Te Te Si Te Te Si Te", "substrate_atoms": 40, "positions_from_the_learned_potential_A": [[1.84, 1.84, 7.43], [0.0, 14.72, 8.76], [1.84, 1.84, 10.44], [0.0, 0.0, 12.14], [1.84, 1.84, 13.45], [0.0, 0.0, 16.54], [1.84, 1.84, 17.85], [3.68, 0.03, 19.55], [1.83, 1.84, 21.28], [3.68, 3.71, 22.55], [1.84, 5.52, 7.43], [0.0, 3.68, 8.76], [1.84, 5.52, 10.44], [0.0, 3.68, 12.14], [1.84, 5.52, 13.45], [0.0, 3.68, 16.54], [1.84, 5.52, 17.85], [3.68, 3.65, 19.55], [1.84, 5.52, 21.22], [0.01, 7.34, 22.56], [1.84, 9.2, 7.43], [0.0, 7.36, 8.76], [1.84, 9.2, 10.44], [0.0, 7.36, 12.14], [1.84, 9.2, 13.45], [0.0, 7.36, 16.54], [1.84, 9.2, 17.85], [0.0, 7.39, 19.55], [1.84, 9.2, 21.28], [0.01, 11.07, 22.55], [1.84, 12.88, 7.43], [0.0, 11.04, 8.76], [1.84, 12.88, 10.44], [0.0, 11.04, 12.14], [1.84, 12.88, 13.45], [0.0, 11.04, 16.54], [1.84, 12.88, 17.85], [0.0, 11.01, 19.55], [1.84, 12.88, 21.22], [3.67, 14.7, 22.56], [0.89, 1.34, 35.77], [2.73, 2.88, 34.83], [0.9, 4.94, 34.79], [2.74, 2.47, 32.3], [0.9, 4.47, 32.07], [2.74, 6.38, 31.78], [0.95, 4.0, 29.3], [2.81, 5.88, 29.12], [2.86, 0.62, 28.97], [3.18, 5.61, 26.2], [0.16, 7.99, 26.52], [1.69, 2.06, 25.57], [2.73, 8.7, 35.77], [0.89, 10.24, 34.83], [2.74, 12.3, 34.79], [0.9, 9.83, 32.3], [2.74, 11.83, 32.07], [0.9, 13.74, 31.78], [2.68, 11.36, 29.31], [0.83, 13.23, 29.11], [0.8, 7.98, 28.97], [0.46, 12.98, 26.21], [3.52, 0.64, 26.53], [1.99, 9.41, 25.57]], "relaxed_positions_A": [[1.84, 1.84, 7.43], [0.0, 14.72, 8.76], [1.84, 1.84, 10.44], [0.0, 0.0, 12.14], [1.84, 1.84, 13.45], [0.0, 0.0, 16.54], [1.84, 1.84, 17.85], [3.68, 0.01, 19.56], [1.84, 1.84, 21.28], [3.67, 3.7, 22.57], [1.84, 5.52, 7.43], [0.0, 3.68, 8.76], [1.84, 5.52, 10.44], [0.0, 3.68, 12.14], [1.84, 5.52, 13.45], [0.0, 3.68, 16.54], [1.84, 5.52, 17.85], [3.68, 3.67, 19.56], [1.84, 5.52, 21.24], [0.0, 7.34, 22.58], [1.84, 9.2, 7.43], [0.0, 7.36, 8.76], [1.84, 9.2, 10.44], [0.0, 7.36, 12.14], [1.84, 9.2, 13.45], [0.0, 7.36, 16.54], [1.84, 9.2, 17.85], [0.0, 7.37, 19.56], [1.84, 9.2, 21.28], [0.01, 11.06, 22.57], [1.84, 12.88, 7.43], [0.0, 11.04, 8.76], [1.84, 12.88, 10.44], [0.0, 11.04, 12.14], [1.84, 12.88, 13.45], [0.0, 11.04, 16.54], [1.84, 12.88, 17.85], [0.0, 11.03, 19.56], [1.84, 12.88, 21.24], [3.67, 14.7, 22.58], [0.89, 1.31, 35.81], [2.73, 2.85, 34.87], [0.9, 4.9, 34.83], [2.74, 2.43, 32.34], [0.91, 4.44, 32.12], [2.75, 6.34, 31.82], [0.91, 4.0, 29.35], [2.75, 5.9, 29.1], [2.85, 0.6, 29.03], [3.19, 5.62, 26.3], [0.2, 7.99, 26.57], [1.64, 2.07, 25.62], [2.73, 8.67, 35.81], [0.89, 10.21, 34.87], [2.74, 12.26, 34.83], [0.9, 9.79, 32.34], [2.75, 11.8, 32.12], [0.91, 13.7, 31.82], [2.75, 11.36, 29.35], [0.91, 13.26, 29.1], [0.81, 7.96, 29.03], [0.47, 12.98, 26.3], [3.47, 0.64, 26.57], [2.03, 9.43, 25.61]], "largest_force_eV_per_A": 0.018}, "run_times": ["structure search with the learned potential PET-MAD and D3 (64 atoms): 116 s on 16 vCPUs (AMD EPYC).", "r²SCAN+rVV10 relaxation of a slab in our DFT code, 3 runs (24 to 64 atoms): 42 to 169 s each on 16 vCPUs (AMD EPYC, Intel Xeon).", "r²SCAN+rVV10 single point of a slab in our DFT code, 3 runs (24 to 64 atoms): 37 to 293 s each on 16 vCPUs (AMD EPYC, Intel Xeon)."]}